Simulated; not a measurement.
{"series": "Ti(CH3C(CH2)CH3)Cl3*, on the clean faces of conductors", "what_changes": "the face", "about": "These values are gathered from the members' own records, and the series may have further members that aren't given here. A pair of members is compared in the methods that have both. The methods disagree on it if two put it in opposite orders, each by more than any stated margin, and it's otherwise too close to tell if one is within that margin. Signs are counted likewise. A percentage is null where the mean size is within the margin. Agreement between methods doesn't show that they're right.", "quantities": [{"quantity": "the energy of Ti(solid) + 4 CH4(g) + 3 HCl(g) → Ti(CH3C(CH2)CH3)Cl3* + 5.5 H2(g), in eV", "methods_and_checks": ["Plane-wave PAW DFT. rev-vdW-DF2 made the structures and vibrations, from starts that learned potentials proposed, and r²SCAN+rVV10, optB88-vdW and RPBE are single points on those structures. optB88-vdW is close kin to rev-vdW-DF2, so their agreement shows little, and RPBE has no dispersion, so it binds large fragments too weakly. A star marks what is adsorbed. Each fragment is alone in its cell on a clean face, where a film that grows is crowded and rough. Energies are electronic, with no zero-point energy unless they say so. Against 9 binding energies of H, O and small molecules on Ru, Rh and Ir, derived from measurements, the mean absolute error was 0.33 eV (29% of the mean size) in rev-vdW-DF2, 0.49 (43%) in r²SCAN+rVV10, 0.33 (29%) in optB88-vdW and 0.29 (25%) in RPBE. In rev-vdW-DF2, all of them were too strong. RPBE's error is mostly that of NH₃ and two alkanes, which it binds too weakly or not at all. In rev-vdW-DF2, 7 differences between them of over 0.2 eV (0.61 on average) were 25% off, and 100% had the right sign. So rev-vdW-DF2 missed our pass mark (0.2 eV and 25%, with differences under 50% off and 85% right in sign). Trends between faces are barely tested. No measured case had a halogen, a precursor or a large ligand, or was on Mo or a compound. In all 26 whole reactions that were checked against tabulated enthalpies (of metal halides, carbonyls and RuO₄), all four methods put the way from the gaseous precursor to the film too far uphill, by a mean 1.6 to 1.9 eV a molecule (47% to 57% of the mean size). Their spread doesn't show this error, and how it's shared among the steps is unknown."], "members": [{"member": "Al₃Ti(110)", "rev-vdW-DF2": -2.73, "r²SCAN+rVV10": -2.69, "optB88-vdW": -3.03, "RPBE": -0.29}, {"member": "γ-TiAl(110)", "note": "In DFT 1 of its 5 starts didn't stay whole, and the lowest of those became TiCl3* + CH3C(CH2)CH3*, so this minimum may be a high and short-lived one, whose energy is no guide to how strongly the face binds it.", "rev-vdW-DF2": -2.7, "r²SCAN+rVV10": -2.67, "optB88-vdW": -3.0, "RPBE": -0.33}], "agreement": {"margin": 0.05, "all methods but RPBE": {"on_each_member's_sign": {"agree": 2, "disagree": 0}, "on_each_pair's_order": {"agree": 0, "disagree": 0, "too_close_to_tell": 1}}, "all methods": {"on_each_member's_sign": {"agree": 2, "disagree": 0}, "on_each_pair's_order": {"agree": 0, "disagree": 0, "too_close_to_tell": 1}}, "r²SCAN+rVV10 against rev-vdW-DF2": {"on_each_member's_sign": {"agree": 2, "disagree": 0}, "on_each_pair's_order": {"agree": 0, "disagree": 0, "too_close_to_tell": 1}, "mean_difference": 0.035, "mean_absolute_difference_as_percent_of_the_mean_size": 1.3, "mean_absolute_difference_in_changes_between_members_as_percent_of_their_mean_size": null}, "optB88-vdW against rev-vdW-DF2": {"on_each_member's_sign": {"agree": 2, "disagree": 0}, "on_each_pair's_order": {"agree": 0, "disagree": 0, "too_close_to_tell": 1}, "mean_difference": -0.3, "mean_absolute_difference_as_percent_of_the_mean_size": 11.0, "mean_absolute_difference_in_changes_between_members_as_percent_of_their_mean_size": null}, "RPBE against rev-vdW-DF2": {"on_each_member's_sign": {"agree": 2, "disagree": 0}, "on_each_pair's_order": {"agree": 0, "disagree": 0, "too_close_to_tell": 1}, "mean_difference": 2.41, "mean_absolute_difference_as_percent_of_the_mean_size": 88.6, "mean_absolute_difference_in_changes_between_members_as_percent_of_their_mean_size": null}}}]}